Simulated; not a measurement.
{"formula": "Ba3Ag2As4", "space_group": "C2/m", "property": "electric field gradients and quadrupole couplings", "method": {"name": "r²SCAN+rVV10", "program": "dft", "known_error": "In our tests on 74 crystals, 83 quadrupole couplings of various elements lay typically 10% from the measured ones, and within 25% four times in five, though small ones can be far off."}, "notes": ["The gradients are for atoms at rest. Vzz is the tensor's principal value of largest size. A coupling is the size of eQVzz/h, for the isotope's tabulated quadrupole moment Q (Stone, IAEA, INDC(NDS)-0833, 2021). A site's number counts its element's sites in the structure's order."], "caution": "Some of these results are doubtful; see the notes after them.", "structure": {"cell": {"a": 12.205, "b": 4.538, "c": 9.281, "beta": 102.54}, "sites": [["Ba", "2a", 0, 0, 0], ["Ba", "4i", 0.357, 0, 0.3414], ["Ag", "4i", 0.3663, 0, 0.7265], ["As", "4i", 0.0805, 0, 0.3684], ["As", "4i", 0.2852, 0, 0.963]], "relaxed_in": "r²SCAN+rVV10", "starting_structure": "a calculated one from the Alexandria database"}, "values": {"sites": {"Ba1": {"Vzz_1e21_V_per_m2": -8.34, "asymmetry": 0.39, "isotope": "137Ba", "quadrupole_coupling_size_MHz": 47.6, "highest_NQR_line_MHz": 24.4}, "Ba2": {"Vzz_1e21_V_per_m2": -3.74, "asymmetry": 0.34, "isotope": "137Ba", "quadrupole_coupling_size_MHz": 21.3, "highest_NQR_line_MHz": 10.9}, "Ag": {"Vzz_1e21_V_per_m2": 16.6, "asymmetry": 0.59}, "As1": {"Vzz_1e21_V_per_m2": -13.2, "asymmetry": 0.41, "Vzz_axis": "at 89° to its shortest bond (to Ag)", "isotope": "75As", "quadrupole_coupling_size_MHz": 99.6, "highest_NQR_line_MHz": 51.2}, "As2": {"Vzz_1e21_V_per_m2": 24.8, "asymmetry": 0.91, "Vzz_axis": "along b", "isotope": "75As", "quadrupole_coupling_size_MHz": 186, "highest_NQR_line_MHz": 105}}}, "ground_state": {"method": "r²SCAN+rVV10", "program": "dft", "energy_above_hull_meV_per_atom": 51, "magnetic_order": "none"}, "notes_on_the_results": {"notes": ["By Löwdin's projections, As1's p orbital along the axis of Vzz holds 1.45 electrons, and the two across it 1.27 each on average; As2's p orbital along the axis of Vzz holds 0.92 electrons, and the two across it 1.34 each on average. These counts move charge from anions to cations, so they compare only between sites with like neighbours, and to about 0.03 electron. In our tests such counts followed large changes of a gradient, but not always those of about 10%.", "At Ba1, Ba2 and Ag, a coarser mesh of k-points may change the gradient by up to a quarter, or by 0.04 × 10²¹ V/m² where it is small.", "Where the asymmetry is near 1, Vzz's sign and axis say little."]}, "run_times": {"this_property": ["r²SCAN+rVV10 single point with electric field gradients, 2 runs (9 atoms): 22 s (768 k-points) and 43 s (1,728 k-points) on 16 vCPUs (AMD EPYC).", "r²SCAN+rVV10 single point (9 atoms, 384 k-points): 21 s on 16 vCPUs (AMD EPYC).", "Together these used 23 vCPU-minutes."]}}